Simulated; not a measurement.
{"material": "amorphous Si₀.₉Sc₀.₁O₁.₉₅ on monolayer WS₂", "family": "amorphous insulators on monolayer channels", "design": {"channel": "WS2", "host": "Si", "guest": "Sc", "share": 0.1, "nitrogen": 0}, "what": "one periodic stack of amorphous Si₀.₉Sc₀.₁O₁.₉₅ and monolayer WS₂, with two interfaces", "formula": "Sc4W12H8O88S24Si39", "method": "A stack is periodic, with one perfect trigonal prismatic sheet of 12 formula units between the two faces of a film of the insulator. The film was melted and quenched alone by the learned potential PET-MAD, with every mass set to 25 u, and four hydrogens on each face, which extra anions balance (two H₂O in an oxide). Restraints kept it within 21 Å, the anions apart, and each hydrogen on an anion near its face. That potential, with D3's dispersion, laid the sheet on the film and set the stack's height. Then r²SCAN+rVV10 relaxed its atoms for up to about eight steps at Γ, and r²SCAN at one other k-point lined up the sheet and the film's middle by the potentials at their atoms. The insulator's edges are medians over 6 cells of the glass alone, which PET-MAD quenched and r²SCAN relaxed. They are from PBE0 with 1/ε∞ of exact exchange, in one snapshot of PET-MAD's zero-point and 300 K vibrations. The sheet is cut from the 2H crystal, as r²SCAN+rVV10 relaxes that. Its edges are the free sheet's in HSE06, each moved as spin–orbit coupling moves r²SCAN's. The code is our DFT code, but for the crystal, the spin–orbit shifts and the glass's ε∞, which are VASP's. VASP is version 6.6.1, in our patched build r9 for the channel, and its unpatched build for the permittivity. Stacks and cells of the glass are tested by their structures, with limits of our own, and those that fail are left out of the means. A stack fails if its film flew apart in the melt, if its film is polarised, if it holds a molecule of N₂, or if it partly crystallised. A cell of the glass fails for either of the last two reasons, and also counts as partly crystallised if neighbouring cations' bond-order vectors q₆ overlap by over 0.5 on average. One with a bond between two anions is also run in r²SCAN on 2×2×2 k-points, and fails unless it has a gap of at least 0.5 eV there. Any that fail several tests are counted under only one. The method's own check against measurements was made without these tests. A film counts as polarised if its ions' formal charges, such as −2 for O, add up to a dipole of over 15 e Å, or if its potential varies by over 1 eV with depth. That potential is r²SCAN's at the atoms, less the bulk glass's, averaged over each of six layers 3 Å deep, and without the part that the two surfaces share in the median of this design's films. In 3 of the 6 cells of the glass that count, the conduction edge passes over a different number of empty levels in the snapshot than at rest, so its shift with the vibrations is partly a change of level.", "check_against_measurements": {"summary": "This method failed its check, against 20 barriers for holes by photoemission on MoS₂ and WS₂ of one or more layers. A change of insulator was 1.31 eV off (root mean square), where 0.5 was allowed and predicting no change gives 1.28. The values were 1.0 eV off, and the worst, one each of TiO₂ and ZnO, 2.5 eV. Three changes of channel on silica were 0.95 eV off, against 0.57. Six conduction edges by internal photoemission were from 0.4 eV too low to 1.4 eV too high. These figures are from before hydrogen was tethered to the anions in the melt. The channel's gap, which the barrier for electrons subtracts, is unchecked, as are the density, the permittivity and the bonds.", "properties": {}}, "caveats": ["A stack has a gap if r²SCAN gives it over 0.3 eV at its one k-point. The others are averaged in, and the mean is unsound if they are the majority.", "By our own rule, a cell is partly crystallised if its cations' strongest Bragg peak is over half a perfect crystal's. Glassy ones have 0.15 to 0.4 of it, and some lie between.", "The hybrid's gaps of these glasses can miss those of real films by about 2 eV either way. Silica's is 9.9 eV against a measured 8.9 (Afanas'ev and Stesmans, 2000).", "The quick quench leaves defects in some films, such as molecules of water, or silicon with under four anions."], "caution": "Some of these results are doubtful; see the notes after them.", "against_photoemission": "This very pair wasn't compared. In the check's SiO₂ on monolayer WS₂, the barrier for holes is 0.97 eV above one group's measured value. In the check's SiO₂ on multilayer WS₂, the insulator's conduction edge over the channel's valence edge is 0.59 eV above one group's measured value, and the barrier for holes is 0.85 eV above one group's measured value. This design may miss by another amount.", "this_stack": {"electron_barrier_ev": 3.383, "hole_barrier_ev": 3.649, "r2scan_gap_at_one_k_point_ev": 2.499}, "mean_of_all_stacks": {"electron_barrier_ev": 2.658, "hole_barrier_ev": 4.379, "percent_with_a_gap": 100.0}, "stacks_in_the_mean": "7 of 16", "partly_crystallised": false, "strongest_bragg_peak_of_the_cations": 0.346, "closest_pair_across_without_hydrogen": {"atoms": "S–O", "angstrom": 3.07}, "hydrogens_on_no_anion": 0, "oxygens_with_two_or_more_hydrogens": 1, "silicons_with_under_four_anions": 0, "quench_ps": 13.8, "structure_from_learned_potential": {"lattice_angstrom": [[10.97, 0.0, 0.0], [-5.485, 9.5, 0.0], [0.0, 0.0, 28.542]], "sites_fractional": [["W", 0.1701, 0.6497, 0.0497], ["S", 0.8358, 0.3168, 0.9957], ["S", 0.836, 0.317, 0.1047], ["W", 0.3359, 0.9838, 0.0493], ["S", 0.0033, 0.6496, 0.9955], ["S", 0.0035, 0.6512, 0.1042], ["W", 0.1693, 0.1501, 0.0497], ["S", 0.8367, 0.8172, 0.9949], ["S", 0.8367, 0.8173, 0.1043], ["W", 0.337, 0.4838, 0.0502], ["S", 0.0029, 0.1512, 0.995], ["S", 0.0029, 0.1502, 0.1045], ["W", 0.5043, 0.8174, 0.0495], ["S", 0.1709, 0.4836, 0.9958], ["S", 0.1696, 0.4839, 0.1048], ["W", 0.5032, 0.3174, 0.0495], ["S", 0.1696, 0.9837, 0.9947], ["S", 0.1696, 0.9836, 0.104], ["W", 0.6701, 0.6508, 0.0496], ["S", 0.3366, 0.3174, 0.9952], ["S", 0.3367, 0.3163, 0.1045], ["W", 0.8362, 0.9838, 0.0497], ["S", 0.5032, 0.6498, 0.995], ["S", 0.5044, 0.6514, 0.1044], ["W", 0.67, 0.1499, 0.0498], ["S", 0.3363, 0.8168, 0.9949], ["S", 0.3367, 0.8169, 0.1035], ["W", 0.8359, 0.4832, 0.05], ["S", 0.5037, 0.1507, 0.9949], ["S", 0.5031, 0.1505, 0.1036], ["W", 0.0031, 0.8177, 0.0495], ["S", 0.6701, 0.4837, 0.9951], ["S", 0.6696, 0.484, 0.1044], ["W", 0.0029, 0.3168, 0.0502], ["S", 0.6703, 0.9845, 0.9948], ["S", 0.67, 0.984, 0.1044], ["O", 0.9911, 0.2168, 0.4742], ["O", 0.4182, 0.2117, 0.5173], ["Si", 0.2212, 0.8174, 0.5509], ["Si", 0.0284, 0.1192, 0.5064], ["O", 0.3219, 0.5618, 0.4583], ["Si", 0.4395, 0.7866, 0.3747], ["Si", 0.8429, 0.5726, 0.8449], ["Si", 0.7392, 0.8442, 0.5148], ["O", 0.2901, 0.4809, 0.768], ["O", 0.7208, 0.6402, 0.3959], ["O", 0.2206, 0.9502, 0.5271], ["Si", 0.8273, 0.7263, 0.5987], ["Si", 0.3388, 0.6087, 0.8079], ["O", 0.9288, 0.6294, 0.7251], ["Si", 0.0131, 0.6274, 0.4802], ["O", 0.6781, 0.1225, 0.2986], ["Sc", 0.3677, 0.2678, 0.6504], ["O", 0.6778, 0.8963, 0.6791], ["O", 0.8788, 0.0136, 0.8184], ["Si", 0.9612, 0.2601, 0.4234], ["O", 0.1115, 0.8742, 0.6849], ["O", 0.9689, 0.7344, 0.3564], ["O", 0.1474, 0.5688, 0.7061], ["O", 0.4365, 0.1429, 0.6879], ["O", 0.4649, 0.2464, 0.2116], ["Si", 0.9437, 0.0237, 0.3626], ["O", 0.813, 0.5758, 0.5978], ["Si", 0.8016, 0.86, 0.6839], ["O", 0.8888, 0.3793, 0.7323], ["Si", 0.4855, 0.7984, 0.5532], ["O", 0.0545, 0.1671, 0.5613], ["Si", 0.4519, 0.8708, 0.7555], ["O", 0.9115, 0.1556, 0.7413], ["O", 0.2214, 0.0791, 0.6294], ["O", 0.4707, 0.4523, 0.4825], ["Si", 0.7827, 0.375, 0.4391], ["O", 0.8975, 0.9626, 0.5041], ["O", 0.7582, 0.729, 0.6491], ["Si", 0.6871, 0.4174, 0.5882], ["Si", 0.3793, 0.991, 0.4021], ["O", 0.1414, 0.2049, 0.7883], ["O", 0.3597, 0.8143, 0.5308], ["Si", 0.3764, 0.5156, 0.5035], ["O", 0.2396, 0.8299, 0.6061], ["O", 0.5483, 0.3662, 0.6192], ["O", 0.7028, 0.7758, 0.882], ["Si", 0.145, 0.3306, 0.5789], ["O", 0.2882, 0.6443, 0.3752], ["O", 0.4405, 0.8887, 0.4169], ["Si", 0.5149, 0.7954, 0.6631], ["O", 0.2081, 0.5389, 0.8452], ["O", 0.8056, 0.2449, 0.4253], ["O", 0.6663, 0.136, 0.7125], ["O", 0.4279, 0.8527, 0.6964], ["Si", 0.9852, 0.5271, 0.7042], ["O", 0.0832, 0.0096, 0.3667], ["O", 0.9445, 0.498, 0.6495], ["O", 0.334, 0.9751, 0.192], ["O", 0.4491, 0.6327, 0.6751], ["O", 0.5565, 0.7431, 0.3829], ["Si", 0.8207, 0.6613, 0.7518], ["Si", 0.2097, 0.569, 0.4237], ["Si", 0.8688, 0.6429, 0.3991], ["O", 0.7049, 0.935, 0.2428], ["O", 0.4207, 0.3501, 0.7997], ["O", 0.3283, 0.7348, 0.7815], ["Si", 0.9045, 0.3588, 0.6192], ["Si", 0.5185, 0.042, 0.3183], ["O", 0.8897, 0.1698, 0.2411], ["O", 0.6406, 0.9075, 0.5325], ["O", 0.1247, 0.8983, 0.2884], ["O", 0.242, 0.8967, 0.3698], ["Si", 0.6909, 0.7636, 0.4113], ["Si", 0.5846, 0.4021, 0.7899], ["O", 0.5925, 0.2752, 0.7663], ["O", 0.9546, 0.9891, 0.6699], ["O", 0.4942, 0.8239, 0.6095], ["O", 0.3394, 0.057, 0.4443], ["O", 0.8054, 0.7993, 0.7374], ["O", 0.6024, 0.8982, 0.7715], ["O", 0.4692, 0.8765, 0.3264], ["O", 0.2446, 0.4021, 0.5337], ["O", 0.9408, 0.7041, 0.4508], ["O", 0.6693, 0.7583, 0.4671], ["O", 0.9558, 0.5229, 0.8349], ["O", 0.9876, 0.8554, 0.5998], ["O", 0.7443, 0.7443, 0.5553], ["Si", 0.7171, 0.0917, 0.2465], ["O", 0.1636, 0.123, 0.4826], ["Si", 0.5325, 0.1455, 0.7311], ["O", 0.6576, 0.4315, 0.534], ["O", 0.864, 0.6959, 0.8074], ["O", 0.7586, 0.3174, 0.5929], ["O", 0.148, 0.6586, 0.4485], ["Sc", 0.2628, 0.4828, 0.6886], ["Si", 0.2826, 0.0823, 0.4933], ["O", 0.3076, 0.3205, 0.7125], ["Si", 0.0683, 0.9523, 0.6454], ["Si", 0.4619, 0.1, 0.2212], ["O", 0.8598, 0.6419, 0.8965], ["O", 0.9985, 0.4081, 0.9054], ["Si", 0.2887, 0.3296, 0.7684], ["Si", 0.0384, 0.4398, 0.8501], ["O", 0.6155, 0.1131, 0.2101], ["Si", 0.9747, 0.162, 0.7938], ["O", 0.4966, 0.1073, 0.3662], ["O", 0.4944, 0.6605, 0.8261], ["O", 0.9731, 0.1739, 0.3798], ["O", 0.6579, 0.5331, 0.753], ["O", 0.4252, 0.0575, 0.2765], ["Sc", 0.7048, 0.8318, 0.8077], ["Si", 0.5409, 0.3571, 0.4951], ["Sc", 0.2978, 0.9339, 0.6636], ["O", 0.4596, 0.6437, 0.54], ["O", 0.8332, 0.4819, 0.3945], ["O", 0.0802, 0.4181, 0.4113], ["Si", 0.8771, 0.0134, 0.2533], ["O", 0.6214, 0.3301, 0.4517], ["O", 0.6797, 0.4485, 0.8375], ["O", 0.98, 0.2946, 0.8218], ["O", 0.0343, 0.3872, 0.5854], ["O", 0.2354, 0.3594, 0.6271], ["O", 0.9719, 0.9714, 0.222], ["O", 0.8989, 0.9968, 0.3082], ["O", 0.8853, 0.237, 0.6567], ["O", 0.894, 0.4611, 0.4816], ["O", 0.8238, 0.9124, 0.3968], ["Si", 0.1052, 0.8849, 0.3453], ["Si", 0.8358, 0.2231, 0.7111], ["O", 0.0732, 0.6839, 0.532], ["O", 0.4308, 0.0053, 0.7622], ["H", 0.2224, 0.9427, 0.2787], ["H", 0.3455, 0.9015, 0.1781], ["H", 0.0267, 0.9402, 0.2403], ["H", 0.4184, 0.2535, 0.184], ["H", 0.6088, 0.6933, 0.8826], ["H", 0.0344, 0.3563, 0.922], ["H", 0.768, 0.7504, 0.896], ["H", 0.9148, 0.629, 0.9204]]}, "structure_after_r2scan": {"lattice_angstrom": [[10.97, 0.0, 0.0], [-5.485, 9.5, 0.0], [0.0, 0.0, 28.542]], "sites_fractional": [["W", 0.1665, 0.6213, 0.049], ["S", 0.832, 0.2872, 0.9944], ["S", 0.8321, 0.2873, 0.1044], ["W", 0.3323, 0.9543, 0.0487], ["S", 0.9992, 0.6213, 0.9946], ["S", 0.9996, 0.6214, 0.1041], ["W", 0.1657, 0.1211, 0.0489], ["S", 0.8329, 0.7885, 0.9944], ["S", 0.8327, 0.788, 0.1043], ["W", 0.3336, 0.4546, 0.0492], ["S", 0.9989, 0.1213, 0.9941], ["S", 0.9994, 0.1211, 0.1043], ["W", 0.4997, 0.7878, 0.0489], ["S", 0.167, 0.4541, 0.9948], ["S", 0.1665, 0.4547, 0.1041], ["W", 0.4997, 0.2881, 0.0488], ["S", 0.1655, 0.9545, 0.9938], ["S", 0.1661, 0.9549, 0.1038], ["W", 0.6664, 0.6212, 0.0491], ["S", 0.3327, 0.2878, 0.994], ["S", 0.3329, 0.2874, 0.1039], ["W", 0.8326, 0.9547, 0.0492], ["S", 0.4999, 0.6211, 0.994], ["S", 0.4999, 0.6215, 0.1041], ["W", 0.6662, 0.1209, 0.049], ["S", 0.3329, 0.7876, 0.9938], ["S", 0.3329, 0.7879, 0.1036], ["W", 0.8322, 0.454, 0.0493], ["S", 0.4997, 0.1211, 0.9938], ["S", 0.4994, 0.1212, 0.1031], ["W", 0.9994, 0.7885, 0.0492], ["S", 0.6665, 0.4547, 0.994], ["S", 0.6657, 0.4541, 0.1041], ["W", 0.9988, 0.2874, 0.0494], ["S", 0.6664, 0.9545, 0.994], ["S", 0.6657, 0.9543, 0.1042], ["O", 0.992, 0.2266, 0.4755], ["O", 0.4173, 0.2176, 0.5175], ["Si", 0.2186, 0.8221, 0.5507], ["Si", 0.0273, 0.1265, 0.5073], ["O", 0.3207, 0.5672, 0.4586], ["Si", 0.4394, 0.7927, 0.3757], ["Si", 0.8482, 0.5837, 0.8425], ["Si", 0.7375, 0.8512, 0.5151], ["O", 0.2921, 0.4915, 0.7672], ["O", 0.7186, 0.6442, 0.3959], ["O", 0.2204, 0.9563, 0.5271], ["Si", 0.8291, 0.736, 0.5987], ["Si", 0.3427, 0.6202, 0.8071], ["O", 0.9313, 0.6419, 0.7243], ["Si", 0.0113, 0.6329, 0.4801], ["O", 0.6778, 0.1284, 0.2996], ["Sc", 0.3701, 0.2768, 0.6503], ["O", 0.681, 0.908, 0.677], ["O", 0.8818, 0.0235, 0.8184], ["Si", 0.9612, 0.2664, 0.4243], ["O", 0.113, 0.8862, 0.684], ["O", 0.9663, 0.7374, 0.356], ["O", 0.1512, 0.5812, 0.7055], ["O", 0.4374, 0.15, 0.6871], ["O", 0.4639, 0.2347, 0.2045], ["Si", 0.9442, 0.0279, 0.3644], ["O", 0.8156, 0.5859, 0.5968], ["Si", 0.8051, 0.8726, 0.6831], ["O", 0.8929, 0.3923, 0.7321], ["Si", 0.4832, 0.8039, 0.5528], ["O", 0.0529, 0.1741, 0.5622], ["Si", 0.4582, 0.8827, 0.7549], ["O", 0.9145, 0.1675, 0.7419], ["O", 0.2237, 0.0895, 0.6281], ["O", 0.4713, 0.4587, 0.4825], ["Si", 0.7814, 0.3792, 0.4392], ["O", 0.8952, 0.9706, 0.5043], ["O", 0.7632, 0.7389, 0.6497], ["Si", 0.6901, 0.4268, 0.5882], ["Si", 0.3772, 0.9961, 0.4023], ["O", 0.1441, 0.2157, 0.7884], ["O", 0.3561, 0.8177, 0.5305], ["Si", 0.3763, 0.5211, 0.5035], ["O", 0.2367, 0.8339, 0.606], ["O", 0.5525, 0.3769, 0.6197], ["O", 0.7089, 0.782, 0.8811], ["Si", 0.1458, 0.3382, 0.5792], ["O", 0.2877, 0.6508, 0.3759], ["O", 0.4414, 0.8964, 0.4175], ["Si", 0.5171, 0.8056, 0.6627], ["O", 0.2115, 0.5516, 0.8441], ["O", 0.8045, 0.249, 0.4256], ["O", 0.6714, 0.1494, 0.7112], ["O", 0.4322, 0.8653, 0.6958], ["Si", 0.9887, 0.5397, 0.7039], ["O", 0.0825, 0.012, 0.369], ["O", 0.9477, 0.5102, 0.6492], ["O", 0.3388, 0.9597, 0.1912], ["O", 0.4522, 0.6438, 0.676], ["O", 0.555, 0.7477, 0.3841], ["Si", 0.8239, 0.6754, 0.7508], ["Si", 0.2087, 0.575, 0.4242], ["Si", 0.8663, 0.6465, 0.3988], ["O", 0.7052, 0.9387, 0.2453], ["O", 0.424, 0.3626, 0.7992], ["O", 0.3334, 0.7469, 0.7805], ["Si", 0.9091, 0.3708, 0.6193], ["Si", 0.5174, 0.0459, 0.3183], ["O", 0.8916, 0.1732, 0.2431], ["O", 0.6374, 0.9141, 0.5315], ["O", 0.1269, 0.9063, 0.2897], ["O", 0.2392, 0.8971, 0.371], ["Si", 0.6898, 0.7679, 0.4121], ["Si", 0.5879, 0.4158, 0.7885], ["O", 0.595, 0.2902, 0.7635], ["O", 0.9574, 0.0021, 0.6686], ["O", 0.4923, 0.8301, 0.609], ["O", 0.3376, 0.0638, 0.4441], ["O", 0.8098, 0.8141, 0.7367], ["O", 0.6084, 0.9072, 0.7695], ["O", 0.47, 0.8813, 0.3272], ["O", 0.246, 0.4062, 0.534], ["O", 0.9389, 0.7088, 0.4504], ["O", 0.6686, 0.7616, 0.4679], ["O", 0.9584, 0.5333, 0.8286], ["O", 0.9892, 0.8657, 0.599], ["O", 0.7424, 0.7538, 0.5565], ["Si", 0.7193, 0.0963, 0.2479], ["O", 0.1618, 0.1288, 0.4834], ["Si", 0.5366, 0.1569, 0.73], ["O", 0.6576, 0.4376, 0.5341], ["O", 0.8661, 0.7094, 0.8065], ["O", 0.7619, 0.3271, 0.5933], ["O", 0.1473, 0.6649, 0.4488], ["Sc", 0.2651, 0.493, 0.6887], ["Si", 0.2815, 0.0885, 0.4934], ["O", 0.3097, 0.3298, 0.7123], ["Si", 0.0703, 0.9639, 0.6443], ["Si", 0.4613, 0.0922, 0.2197], ["O", 0.8711, 0.6495, 0.8947], ["O", 0.0, 0.4358, 0.9036], ["Si", 0.2909, 0.3399, 0.7682], ["Si", 0.0413, 0.4546, 0.8484], ["O", 0.6199, 0.1177, 0.2109], ["Si", 0.9775, 0.1731, 0.7944], ["O", 0.4916, 0.1118, 0.3655], ["O", 0.4981, 0.6706, 0.8252], ["O", 0.9752, 0.1788, 0.3816], ["O", 0.6602, 0.5485, 0.7521], ["O", 0.4224, 0.0538, 0.2754], ["Sc", 0.7092, 0.8412, 0.8074], ["Si", 0.5405, 0.3627, 0.4953], ["Sc", 0.2986, 0.9417, 0.6628], ["O", 0.4587, 0.6492, 0.5402], ["O", 0.8311, 0.4855, 0.3945], ["O", 0.0786, 0.4245, 0.4116], ["Si", 0.8775, 0.0166, 0.2553], ["O", 0.6201, 0.3341, 0.452], ["O", 0.684, 0.4606, 0.8356], ["O", 0.9833, 0.3051, 0.8227], ["O", 0.0382, 0.399, 0.5849], ["O", 0.2364, 0.3677, 0.6273], ["O", 0.9714, 0.9733, 0.2241], ["O", 0.9001, 0.0012, 0.3101], ["O", 0.8934, 0.2511, 0.657], ["O", 0.8928, 0.4664, 0.4816], ["O", 0.8226, 0.9171, 0.3982], ["Si", 0.1039, 0.8883, 0.3464], ["Si", 0.8411, 0.2363, 0.7112], ["O", 0.0701, 0.6894, 0.532], ["O", 0.4398, 0.0186, 0.7626], ["H", 0.226, 0.9557, 0.2811], ["H", 0.3117, 0.866, 0.2014], ["H", 0.0244, 0.9401, 0.2423], ["H", 0.3777, 0.233, 0.1971], ["H", 0.6149, 0.7004, 0.8834], ["H", 0.0605, 0.4221, 0.9248], ["H", 0.7751, 0.7596, 0.8961], ["H", 0.9206, 0.6253, 0.9176]]}, "definitions": "The barrier for holes is the channel's valence edge less the insulator's, and that for electrons is the insulator's conduction edge less the channel's. By our own rule, the glass's valence edge passes over one filled level for every 20 anions, which in oxides usually puts it 0.2 to 0.7 eV under the highest, and with nitrogen can put it further. Its conduction edge passes over up to as many empty levels that are spread over fewer than ten atoms.", "notes_on_the_results": {"caveats": ["The barriers rest on the dipoles of the film's faces, which the potential and the assumed amount of hydrogen set, and the standard errors leave that out. The potential feels no long-range field, and nothing keeps a film unpolarised. So a stack's barriers are for the film's middle, between faces whose own can differ by up to 1 eV in the stacks that count. An insulator that is grown on a sheet may meet it quite differently, and its screening of the sheet's gap isn't included."]}, "run_times": ["r²SCAN and HSE06 on the channel in our DFT code, 2 runs (3 to 12 atoms): 22 to 28 s each on 16 vCPUs (AMD EPYC, Intel Xeon).", "melt, quench and vibrations of the glass with PET-MAD, 6 runs (115 atoms): 929 to 3,135 s each on 4 vCPUs (AMD EPYC, Intel Xeon).", "r²SCAN relaxation of the glass in our DFT code, 6 runs (115 atoms): 183 to 496 s each on 16 vCPUs (AMD EPYC, Intel Xeon).", "levels of the glass in our DFT code, once with HSE06 and twice with dielectric-dependent PBE0, 6 runs (115 atoms): 244 to 432 s each on 16 vCPUs (AMD EPYC, Intel Xeon).", "melt and quench of the film with PET-MAD, 16 runs (139 atoms): 1,006 to 2,471 s each on 4 vCPUs (AMD EPYC, Intel Xeon).", "relaxation of the sheet on the film with PET-MAD and D3, 16 runs (175 atoms): 314 to 818 s each on 4 vCPUs (AMD EPYC, Intel Xeon).", "r²SCAN+rVV10 relaxation of the stack in our DFT code, 16 runs (175 atoms): 59 to 220 s each on 16 vCPUs (AMD EPYC, Intel Xeon)."]}